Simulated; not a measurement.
{"formula": "Sr2MoO4", "space_group": "Pbca", "property": "relaxed structure and formation energy", "method": {"name": "r²SCAN+U (U = 2.7 eV on Mo)", "program": "our DFT code", "known_error": "On oxides and halides with a U in our tests, it missed measured formation enthalpies by 0.03 eV per atom and volumes by 1% on average. Its competing phases and elements may have used one too. Put on one zero, their energies agreed within 0.13 meV per atom in nine of ten, but about one magnetic run in fifty ended in another state."}, "notes": ["The hull is built from a list of measured and predicted phases of these elements, in the same method. Most of those were relaxed by a learned potential and then loosely by DFT, which in a few left the potential's cell as it was.", "The energies of the metals with a U, and of O₂, F₂ and Cl₂, each have a shift that is fitted to measured formation enthalpies.", "A label such as O1 counts that element's sites, in the structure's order.", "The crystal's structure is within 0.1 Å of space group Cmce.", "The formation energy is relative to fcc Sr (ferromagnetic in r²SCAN, unlike the real metal; the moments lower that metal by about 8 meV per Sr atom), Mo's fitted energy and O₂'s fitted energy.", "In r²SCAN+U, our DFT code puts Mo₂O₃, of which our lists have no measured sample, 0.2 eV per Mo below a mixture of Mo and MoO₂, with the metal at its fitted energy. VASP, whose U acts on other orbitals, puts it 0.1 eV above. So the energy of a reaction in which trivalent Mo changes its valence is unsure by a few tenths of an eV per Mo, which can bear on the energy above the hull. The U also works against Mo–Mo bonds, and removes the pairs of MoO₂'s measured structure.", "The gap in r²SCAN+U may be too narrow, but a U on Mo or W can also open a gap in a crystal that is really a metal.", "r²SCAN+U can choose the wrong magnetic order, or give one to a crystal that really has none."], "caution": "Some of these results are doubtful; see the notes after them.", "structure": {"cell": {"a": 5.646, "b": 12.471, "c": 5.756}, "sites": [["Sr", "8c", -0.0004, 0.1442, 0.4887], ["Mo", "4a", 0, 0, 0], ["O", "8c", -0.0011, 0.6621, 0.4638], ["O", "8c", 0.2452, 0.5112, 0.7448]], "relaxed_in": "r²SCAN+U (U = 2.7 eV on Mo)", "before_relaxation": {"source": "a calculated one from the Alexandria database", "space_group": "Pbca", "cell": {"a": 5.73, "b": 12.716, "c": 5.828}, "sites": [["Sr", "8c", 0.0183, 0.1471, 0.4868], ["Mo", "4a", 0, 0, 0], ["O", "8c", 0.0074, 0.6614, 0.4538], ["O", "8c", 0.2084, 0.5151, 0.7801]]}}, "values": {"formation_energy_eV_per_atom": -2.769, "energy_above_hull_meV_per_atom": 0, "band_gap_eV": 1.15, "gap_is_direct": false, "least_direct_gap_eV": 1.34, "density_g_per_cm3": 5.49, "volume_Å3_per_atom": 14.48, "magnetic_order": "antiferromagnetic", "kind_of_order_is_decided_in_this_method": true, "net_moment_μB_per_formula_unit": 0.0, "dimensions_of_bonding": 3, "is_polar": false, "nearest_neighbours_Å": {"Mo–O": 1.98, "Sr–O": 2.43}, "neighbours": {"Sr": "9 O at 2.43 to 3.16 Å", "Mo": "6 O (2 at 1.98, 2 at 2.03 and 2 at 2.06 Å) [MoO₆ octahedron]", "O1": "1 Mo at 2.03 Å and 5 Sr at 2.43 to 3.16 Å", "O2": "2 Mo at 1.98 and 2.06 Å (172° apart) and 4 Sr (2 at 2.65, 1 at 2.76 and 1 at 2.77 Å)"}, "shortest_distances_of_other_pairs_Å": {"Sr–Mo": 3.34, "Sr–Sr": 3.6}, "lowest_mixture_of_other_formulas": [{"formula": "Sr4Mo3O10", "space_group": "Pbca", "share_of_atoms": 0.809, "formation_energy_eV_per_atom": -2.695, "structure_is_by_analogy": true}, {"formula": "SrO", "space_group": "Fm-3m", "share_of_atoms": 0.191, "formation_energy_eV_per_atom": -3.05, "structure_is_from": "the Materials Project"}], "energy_above_that_mixture_meV_per_atom": -6}, "measured": ["Measured on Sr2MoO4 (I4/mmm): band gap 0 eV (a metal, no gap)."], "notes_on_the_results": {"notes": ["DFT reaches this structure both by itself and after a learned potential has taken the relaxation's first steps. No distortion of lower symmetry was looked for, except any that an order of spins or orbitals brings, so the crystal may be unstable against one.", "Through its 9 O, Sr shares faces with 5 Sr and 4 Mo, edges with 4 Sr, and corners with 8 Sr and 1 Mo. Through its 6 O, Mo shares faces with 8 Sr, and corners with 2 Sr and 4 Mo (Mo–O–Mo 172°).", "Another structure of this formula, one from the Materials Project in space group Immm, lies 13 meV per atom above the crystal.", "Against the structure on which the magnetic orders were first compared, the lowest one's relaxation strains the crystal by up to 1.9% and shifts atoms by up to 0.06 Å.", "Occupations of the d shells' natural orbitals, out of 1 for each spin, with U = 2.7 eV on Mo: Mo, majority 0.97 × 2, 0.37, 0.32, 0.30 and minority 0.34, 0.31, 0.26, 0.23, 0.19.", "The electrons with a U may settle in several states, and this is the lowest that a search found in this cell.", "The band gap is indirect, from the zone-boundary point k = (0.5, 0.5, 0.5) to Γ. The least direct gap lies at a point near k = (0.47, 0.06, 0.47). Here k is in the reciprocal axes of the conventional cell."]}, "run_times": {"relaxation_and_ground_state": ["The learned potential PET-MAD, first guess at the structure, which DFT may not use (28 atoms): 18 s on 4 vCPUs (AMD EPYC).", "Our DFT code, r²SCAN+U single point, 11 runs (28 atoms): from 26 s (18 k-points, spin-polarised, light settings) to 2.4 min (24 k-points, spin-polarised) on 4 vCPUs (AMD EPYC), summing to 8.9 min.", "Our DFT code, r²SCAN+U single point, 44 runs (spin-polarised): from 11 s (28 atoms, 48 k-points, light settings) to 56 s (56 atoms, 32 k-points, light settings) on 16 vCPUs (AMD EPYC), summing to 24 min.", "Our DFT code, r²SCAN+U search for the lowest filling of the orbitals, 4 runs (28 atoms, 8 k-points, spin-polarised, light settings): 36 s to 11 min each on 4 vCPUs (AMD EPYC), summing to 22 min.", "Our DFT code, r²SCAN+U relaxation, 10 runs (spin-polarised): from 30 s (28 atoms, 100 k-points, 2 steps) to 3.1 min (56 atoms, 16 k-points, 14 steps) on 16 vCPUs (AMD EPYC), summing to 10 min.", "Our DFT code, r²SCAN+U single point (28 atoms, 48 k-points, light settings): 1.9 min on 4 vCPUs (AMD EPYC).", "Our DFT code, r²SCAN+U single point with band energies, 4 runs (28 atoms, 100 k-points, spin-polarised): from 32 s (bands at 10 k-points) to 49 s (bands at 77 k-points) on 16 vCPUs (AMD EPYC), summing to 2.5 min.", "Together these used 12 vCPU-hours."]}}